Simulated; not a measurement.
{"formula": "FeCo0.5Si0.5", "space_group": "Pm-3m", "property": "random alloy", "of": {"alloy": "FeCo1-xSix", "x": 0.5}, "method": {"name": "r²SCAN on a special quasirandom cell of 60 atoms, at 0 K and without the entropy of mixing", "program": "The DFT code, and icet 4.0 for the arrangement", "known_error": "We have no test on such alloys, and in our tests on eight alloys of two metals, the mixing energy missed the measured or fitted one by 17 meV per atom on average, and by 48 in Cu–Au."}, "notes": ["The cell's spins were started in the ferromagnetic order that was found for FeCo. No other start was tried, so a lower state may exist, and a real alloy's spins may be disordered. The mixing energy is taken from each end member's own lowest state, which for FeSi has no moments.", "In our tests on metals, r²SCAN made strong magnets' moments 14% too large on average, and gave moments to many that have no magnetic order, which can also shift a mixing energy.", "The distances are means over each shared site's 8 nearest atoms.", "The formation energy is relative to ferromagnetic bcc Fe, ferromagnetic fcc Co (lower in r²SCAN than its usual form) and diamond Si.", "r²SCAN puts the magnetic metals Cr, Fe and Co too low in energy beside many of their compounds, so one that has been made can seem unstable, most of all where that element is among its competing phases. In our tests, the formation energies of CoSb, Co₂P, Zr₂Co, HfCo₂, FeGe, FeSi and Cr₃Si lay about 0.1 to 0.2 eV per atom above measured ones, but those of Pt's alloys with Cr or Fe (CrPt₃, FePt, FePt₃ and Fe₃Pt) lay about as far below."], "structure": {"cell": {"a": 2.813}, "sites": [["Fe", "1a", 0, 0, 0], [{"Co": 0.5, "Si": 0.5}, "1b", 0.5, 0.5, 0.5]], "relaxed_in": "r²SCAN", "starting_structure": "one between the relaxed FeCo and FeSi, both begun in the structure of FeCo, which is a measured one from the Crystallography Open Database"}, "values": {"mixing_energy_meV_per_atom": 121.2, "interaction_parameter_eV_per_shared_site": 0.97, "formation_energy_eV_per_atom": -0.123, "net_spin_moment_μB_per_atom": 1.5, "mean_sizes_of_spin_moments_in_atomic_spheres_μB": {"Fe": 2.22, "Co": 2.04, "Si": 0.07}, "density_g_per_cm3": 7.41, "volume_Å3_per_atom": 11.13, "volume_above_vegards_law_percent": 3.4, "mean_nearest_neighbour_distances_Å": {"Fe–Co": 2.45, "Fe–Si": 2.42}}, "ground_state": {"method": "r²SCAN", "program": "dft", "energy_above_hull_meV_per_atom": 205}, "notes_on_the_results": {"notes": ["Among measured and predicted phases the hull is of Fe3Co3Si2 (R3m) and Fe3Si (Pm-3n), and lies 84 meV per atom below the end members in this structure, from which the mixing energy is taken.", "The mixing energy takes the end members on the cell's own k-points, and would be 121.3 meV per atom with them on their usual meshes. In our tests on small cells of metals, the k-points left errors of up to 4 meV per atom in the mixing energy.", "Of its spins, 1 of the 30 on Fe ended against the net moment, and 1 of the 30 on Fe had turned over.", "The structure is the supercell's average, in FeCo's symmetry, and the atoms lie up to 0.21 Å from its sites. A learned potential took the relaxation's first steps, and DFT finished it.", "Another structure of this formula, one from the Materials Project in space group F-43m, lies 192 meV per atom below the crystal. That structure has a formation energy of −0.315 eV per atom and 10.8 Å³ per atom, and is listed with 4 atoms in its primitive cell. On its own mesh of k-points, that structure's gap is zero in r²SCAN.", "The Fe₃Si on the hull lies 15 meV per atom below a measured form, which is in space group Fm-3m (COD 9015475)."]}, "run_times": {"this_property": ["r²SCAN single point, 9 runs: from 3 s (2 atoms, 3,456 k-points, light settings) to 22 s (8 atoms, 864 k-points, spin-polarised, light settings) on 4 vCPUs, summing to 97 s.", "r²SCAN single point, 2 runs (8 atoms, spin-polarised): 5 s (864 k-points, light settings) and 13 s (936 k-points) on 16 vCPUs (AMD EPYC).", "r²SCAN relaxation, 6 runs (spin-polarised): from 11 s (2 atoms, 4,000 k-points, 5 steps) to 76 s (4 atoms, 4,608 k-points, 5 steps) on 4 vCPUs, summing to 2.7 min.", "r²SCAN relaxation (8 atoms, 936 k-points, spin-polarised, 9 steps): 27 s on 16 vCPUs (AMD EPYC).", "r²SCAN single point, 2 runs (spin-polarised, light settings): 30 s (2 atoms, 3,456 k-points) and 41 s (8 atoms, 864 k-points) on 4 vCPUs.", "r²SCAN single point with band energies (2 atoms, 9,826 k-points, bands at 285 k-points, spin-polarised): 13 s on 4 vCPUs (Intel Xeon 6975P-C).", "The learned potential PET-OMat, first guess at the structure, which DFT may not use (2 atoms): 9 s on 4 vCPUs (AMD EPYC).", "r²SCAN single point, 14 runs: from 2 s (2 atoms, 3,456 k-points, light settings) to 21 s (2 atoms, 4,500 k-points) on 4 vCPUs, summing to 1.8 min.", "r²SCAN single point, 2 runs (spin-polarised): 24 s (2 atoms, 4,500 k-points) and 8.2 min (60 atoms, 150 k-points) on 16 vCPUs (AMD EPYC).", "r²SCAN relaxation, 6 runs: from 5 s (2 atoms, 9,826 k-points, 4 steps) to 13 s (2 atoms, 4,394 k-points, 6 steps) on 4 vCPUs (AMD EPYC), summing to 49 s.", "r²SCAN relaxation (60 atoms, 72 k-points, spin-polarised, 3 steps): 7.0 min on 16 vCPUs (AMD EPYC).", "r²SCAN single point with band energies, 4 runs (2 atoms, 2,000 k-points): from 4 s (bands at 338 k-points) to 6 s (bands at 1,017 k-points) on 4 vCPUs (Intel Xeon), summing to 18 s.", "The learned potential PET-OMat, relaxations of the shaken end members, with the choice of their supercell (60 atoms): 22 s on 4 vCPUs (AMD EPYC).", "icet and the learned potential PET-OMat, search for a special quasirandom structure, and its relaxation to start DFT from (60 atoms): 26 s on 4 vCPUs (Intel Xeon).", "r²SCAN relaxation, unconverged (60 atoms, 72 k-points, spin-polarised, 6 steps): 15 min on 16 vCPUs (AMD EPYC).", "Together these used 9.1 vCPU-hours.", "Its runs, timed or not, include those on its pure end members."]}}